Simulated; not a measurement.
{"formula": "PbCu2O2", "space_group": "C2/c", "property": "the gap in a hybrid whose share of exact exchange follows the crystal's screening", "method": {"name": "a dielectric-dependent hybrid, starting from the crystal as relaxed in r²SCAN", "program": "dft", "run_in": "DD-r²SCANH with spin–orbit coupling", "in_general": "DD-r²SCANH is r²SCAN with a share 1/ε∞ of exact exchange at every range. Elements beyond Ni bring spin–orbit coupling, except beside some lanthanides. Zero-point motion, narrowing wide gaps by up to 1 eV, is omitted. Allowing for both, over 39 solids (Riemelmoser et al., 2026, Nat. Commun. 17, 8323) its mean error was 0.1 eV for gaps under 4.5 eV and 0.4 above. HSE06 rivals it only below 2 eV. The DFT code gives the permittivity and the levels, and our own scripts find the band edges among them.", "caveats": ["This hybrid has no fitted number, but its authors chose r²SCAN as its base by agreement with measured band gaps, and this crystal may have been among those compared."]}, "notes": ["The DFT code calculated the crystal as relaxed in r²SCAN, with no atom moved, in the dielectric-dependent hybrid DD-r²SCANH, which here is r²SCAN with 12.5% exact exchange at every range."], "values": {"band_gap_by_DD-r²SCANH_in_eV": 1.53, "excess_of_the_least_direct_gap_over_the_band_gap_by_DD-r²SCANH_in_eV": 0.13, "electronic_permittivity_by_r²SCAN": 7.98}, "structure": {"cell": {"a": 8.125, "b": 8.349, "c": 6.013, "beta": 132.51}, "sites": [["Pb", "4e", 0, 0.3769, 0.25], ["Cu", "4a", 0, 0, 0], ["Cu", "4c", 0.25, 0.25, 0], ["O", "8f", 0.1709, 0.1803, 0.2074]], "relaxed_in": "r²SCAN", "starting_structure": "a measured one from the Crystallography Open Database"}, "notes_on_the_results": {"notes": ["That share is the inverse of the electronic permittivity, which by perturbation theory in r²SCAN is 7.98, the mean of the principal values 7.56, 8.01 and 8.36.", "Band gap in DD-r²SCANH, with spin–orbit coupling: 1.53 eV, indirect, from the zone-boundary point k = (0.5, 0.5, 0) to the zone-boundary point k = (0, 1, 0). The least direct gap is 1.65 eV, at the zone-boundary point k = (0, 1, 0). Without the coupling the band gap is 1.65 eV. The change that the coupling makes was found on a coarser k-mesh. Here k is in the reciprocal axes of the conventional cell."]}, "run_times": {"this_calculation": ["r²SCAN DFPT permittivity and Born charges with their ground state (10 atoms, 144 k-points, further k-points of its own for the field's response): 32 s on 16 vCPUs (AMD EPYC).", "r²SCAN-based global hybrid single point, 2 runs (10 atoms): 35 s (90 k-points) and 36 s (5×5×5 k-mesh) on 16 vCPUs (AMD EPYC).", "r²SCAN-based global hybrid single point with band energies, 2 runs (10 atoms): 61 s (90 k-points, bands at 6 k-points) and 73 s (5×5×5 k-mesh, bands at 7 k-points) on 16 vCPUs (AMD EPYC).", "r²SCAN-based global hybrid+SOC single point with band energies (10 atoms, 90 k-points, bands at 3 k-points): 5.3 min on 32 vCPUs (Intel Xeon).", "Together these used 3.9 vCPU-hours."]}}